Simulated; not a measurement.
{"formula": "Ta2TeSe2", "space_group": "P2_1/m", "property": "orbital make-up of the electronic states", "method": {"name": "r²SCAN, with Löwdin's projections of the states", "program": "our DFT code", "known_error": "In our tests on 61 crystals, our DFT code and VASP agreed within 0.05 eV on a centre and 1 point on a share nine times in ten, but another choice of orbitals often changes a share by 10 to 60% of itself, and typically moves a centre by 0.1 eV, or by 0.3 for an early metal's d and 0.7 for a metal's p."}, "notes": ["Our DFT code projects the states on free atoms' orbitals, made orthogonal by Löwdin's method, and our own script averages over energy, so counts and shares are approximate.", "A shell's centre is the mean energy of the middle 80% of its filled states, over all its element's atoms, and its marks are the means around their 10% and 90% points. Its count includes its share of the bonds, so a formally empty shell has one too.", "Energies are from the Fermi level, and states are counted down to −17 eV. A shell may have gaps between its marks, so its centre is a mean and needn't be a level. Weight in a distant band can pull a mark far out, and the centre too.", "Densities of states are of both spins, and are converged to about 5%, except beside narrow peaks and in dips. Those at the Fermi level are averaged over about 0.1 eV, so beside a steep edge they take in its tail.", "The rest of the states lies in shells that aren't named, such as most elements' outer s, or in no orbital, as between the atoms. Most metals' empty p shells aren't projected on, so their neighbours' counts and shares take in part of that weight.", "These states are calculated without spin–orbit coupling, which would split Se 4p, Ta 5d and Te 5p."], "structure": {"cell": {"a": 6.721, "b": 3.548, "c": 9.533, "beta": 104.99}, "sites": [["Ta", "2e", 0.1138, 0.25, 0.1256], ["Ta", "2e", 0.335, 0.25, 0.508], ["Te", "2e", 0.9813, 0.25, 0.6608], ["Se", "2e", 0.5119, 0.25, 0.2974], ["Se", "2e", 0.7291, 0.25, 0.0068]], "relaxed_in": "r²SCAN", "starting_structure": "a calculated one, made by putting other elements into a structure from the Materials Project or the Crystallography Open Database and relaxing it with the learned potential PET-OMat"}, "values": {"filled_shells": {"Ta 5d": {"electrons_per_atom": 4.1, "centre_eV": -2.88, "lower_mark_eV": null, "upper_mark_eV": -0.5}, "Te 5s": {"electrons_per_atom": 1.7, "centre_eV": -12.24, "lower_mark_eV": -13.0, "upper_mark_eV": -9.0}, "Te 5p": {"electrons_per_atom": 4.3, "centre_eV": -3.92, "lower_mark_eV": -6.3, "upper_mark_eV": -1.8}, "Se 4p": {"electrons_per_atom": 4.3, "centre_eV": -4.11, "lower_mark_eV": -6.1, "upper_mark_eV": -2.1}}, "states_at_the_fermi_level_per_eV_per_atom": 0.39, "mean_states_per_eV_per_atom_in_ranges_from_the_fermi_level": {"−1.5 to 0 eV": 0.5, "−0.3 to 0 eV": 0.39, "0 to 0.3 eV": 0.48, "0 to 1.5 eV": 0.37}, "shares_at_the_fermi_level_percent": {"Ta 5d": 75, "Se 4p": 13, "Te 5p": 8, "the rest": 4}, "states_at_the_fermi_level_per_eV_per_atom_of_its_element": {"Ta 5d": 0.72, "Te 5s": 0.004, "Te 5p": 0.16, "Se 4p": 0.13}}, "ground_state": {"method": "r²SCAN", "program": "our DFT code", "energy_above_hull_meV_per_atom": 13, "magnetic_order": "none"}, "notes_on_the_results": {"notes": ["Part of Ta 5d lies far down, among the s bands, which pull its lower mark down to −7.9 eV, so that isn't given as a value.", "Within 1.5 eV of the Fermi level the density of states, per eV and atom and averaged over about 0.1 eV, is highest (0.72) at +1.35 eV. Within 1.5 eV of the Fermi level it is lowest (0.14) at +0.75 eV."]}, "run_times": {"this_property": ["Our DFT code, r²SCAN single point with density of states (10 atoms, 240 k-points, 1,330-point k-mesh for the density of states): 41 s on 16 vCPUs (AMD EPYC)."]}}